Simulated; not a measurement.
{"formula": "Nd2Ta2O7Cl2", "space_group": "C2/m", "property": "band gap under pressure", "method": {"name": "r²SCAN, from cells of slightly less and more volume with the shape and atoms relaxed, at 0 K", "program": "our DFT code", "known_error": "In our tests of r²SCAN on nine mostly stiff crystals without moments, the gap's dE/d ln V was on average 1.0 eV from the measured one and its dE/dP 7 meV per GPa, though a soft crystal's error per GPa can be many times that; none of those tests used our PAW files with 4f in the core."}, "notes": ["With 4f held in the core, the band edges are those of the other electrons, and the real crystal may have a 4f level between them.", "The slopes leave out spin–orbit coupling, which can change them.", "The remaining notes are on the crystal's structure and ground state.", "Nd is calculated as trivalent, with its 4f electrons held in the core, so their moment and levels are left out. Its PAW file is pslibrary's, regenerated with an added f projector that was set by agreement with VASP.", "The gap in r²SCAN is usually too narrow, but the 4f levels that are left out, above all Pr's and Tb's, can really lie inside a wide gap, and make the real one narrower still.", "The ground state's values with spin–orbit coupling are our DFT code's without it, plus the changes that VASP finds in r²SCAN, since our DFT code can't add it with our PAW files that hold 4f electrons in the core."], "caution": "Some of these results are doubtful; see the notes after them.", "structure": {"cell": {"a": 15.408, "b": 3.923, "c": 6.912, "beta": 113.61}, "sites": [["Nd", "4i", 0.3085, 0, 0.3358], ["Ta", "4i", 0.0344, 0, 0.2977], ["O", "2a", 0, 0, 0], ["O", "4i", 0.0809, 0, 0.6528], ["O", "4i", 0.1741, 0, 0.4298], ["O", "4i", 0.4553, 0, 0.6638], ["Cl", "4i", 0.3219, 0, 0.9333]], "relaxed_in": "r²SCAN", "starting_structure": "a calculated one from the Materials Project"}, "values": {"gap_slope_with_pressure_meV_per_GPa": null, "gap_slope_with_log_volume_eV": null, "least_direct_gap_slope_with_log_volume_eV": -2.64, "hydrostatic_bulk_modulus_GPa": 135}, "ground_state": {"method": "r²SCAN", "program": "our DFT code", "energy_above_hull_meV_per_atom": 0, "band_gap_eV": 3.67, "band_gap_with_spin_orbit_eV": 3.61, "magnetic_order_without_4f_moments": "none"}, "notes_on_the_results": {"notes": ["With 2% less and more volume (steps of 0.02 in ln V), and the shape and atoms relaxed, the pressure changes by +2.84 and −2.56 GPa, which is a bulk modulus of 135 GPa. Each 1% of volume changes a by 0.52%, b by 0.22% and c by 0.16%, and the angles too.", "The r²SCAN gap changes by +59 meV when squeezed and by −72 meV when stretched. Those make no single slope. The squeezed side alone gives a dE/d ln V of −2.93 eV and the stretched side −3.62, and neither counts as a result.", "The least direct gap changes by +54 meV when squeezed and by −52 meV when stretched, so its dE/d ln V is −2.64 eV and its dE/dP is 19.6 meV per GPa."]}, "run_times": {"this_property": ["Our DFT code, r²SCAN relaxation in a fixed cell, 7 runs (13 atoms, 192 k-points): from 13 s (3 steps) to 24 s (6 steps) on 16 vCPUs (AMD EPYC), summing to 2.1 min.", "Our DFT code, r²SCAN single point with band energies, 3 runs (13 atoms, 48 k-points, bands at 64 k-points): 16 to 17 s each on 4 vCPUs (AMD EPYC), summing to 50 s.", "Together these used 37 vCPU-minutes."]}}